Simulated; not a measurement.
{"formula": "MnZn", "space_group": "Pm-3m", "property": "Bader charges", "method": {"name": "r²SCAN, with Bader's analysis of the density", "program": "our DFT code", "known_error": "In our tests on over 100 crystals, our DFT code's and VASP's mean charges of an element differed by 0.01 e in the median, and by about 0.3 e at most, in perchlorates, where our DFT code's match a calculation with all the electrons."}, "notes": ["A Bader charge is not an oxidation state: in a salt it's usually smaller, and in an alloy it also counts how the atoms share the space.", "Our own script averages the atoms' charges, and gives any maximum of the density on a bond between two like atoms of a non-metal or metalloid to those atoms.", "Electrons between the atoms, as in an electride, count as an atom's unless the density has a maximum there.", "The remaining notes are on the crystal's structure and ground state.", "r²SCAN can give a metal moments that are too large, or that the real one lacks, and can choose the wrong order.", "r²SCAN's large moments on Mn made several metals' volumes over 5% too large in our tests."], "caution": "The crystal's structure or ground state is in some doubt; see the notes after the results.", "values": {"mean_charges_e": {"Mn": 0.4, "Zn": -0.4}, "mean_basin_volumes_Å3": {"Mn": 13.2, "Zn": 15.0}}, "structure": {"cell": {"a": 3.043}, "sites": [["Mn", "1a", 0, 0, 0], ["Zn", "1b", 0.5, 0.5, 0.5]], "relaxed_in": "r²SCAN", "starting_structure": "a measured one from the Crystallography Open Database"}, "ground_state": {"method": "r²SCAN", "program": "our DFT code", "energy_above_hull_meV_per_atom": 0, "magnetic_order": "antiferromagnetic"}, "notes_on_the_results": {"notes": ["The remaining notes are on the crystal's structure and ground state.", "Learned potentials relaxed some other structures of this formula and put them higher, and DFT didn't calculate them, so one may still be lower."]}, "run_times": {"this_property": ["Our DFT code, r²SCAN single point with Bader charges (4 atoms, 16×16×16 k-mesh, spin-polarised): 15 s on 4 vCPUs (AMD EPYC)."]}}